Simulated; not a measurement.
{"material": "amorphous B₆₂Si₂₂Zn₁₆ oxide", "family": "silicate glasses and oxynitrides", "design": {"base": "B", "second": "Zn", "second_percent": 16, "third": "Si", "third_percent": 22, "fourth": null, "fourth_percent": 0, "nitrogen": 0}, "nominal_atomic_percent": {"B": 24.51, "O": 60.47, "Si": 8.7, "Zn": 6.32}, "method": "The learned potential PET-MAD-S 1.6 cooled 6 melts of about 98 atoms (starting temperature 3500 to 4400 K) at 96 to 120 K/ps, with its pressure corrected to DFT's, to 45% of their starting temperature, and then to 300 K in a few ps. r²SCAN+rVV10 then relaxed each glass's atoms and volume at 0 K. Springs kept the hot anions from pairing. So fast a quench leaves more disorder than a real glass has, and the composition may really crystallise or unmix. VASP then calculated the cells in r²SCAN+rVV10 at one k-point, without spin. A cell counts as relaxed if no force is over 0.15 eV/Å. A learned potential proposes how the ions follow a strain or a field, and directions in which it slides are pinned. That can leave one cell's modulus a fifth too high. The moduli are Voigt's averages, an upper bound. Neighbours are counted within 1.32 times the cation's usual distance to its three nearest anions, and their means are over the cations. The mean bond length averages each kind of bond's median. The formation energy is from the elements' crystals and molecules, whose runs had their own cutoff and k-meshes, with no correction. The electrons' responses are plain r²SCAN's. The spectrum is of independent electrons on a finer mesh, with the empty bands raised by HSE06's shift. Tauc's line is fitted where α is 30,000 to 200,000 per cm, and no gap is given where it ends well below the cells' lowest transitions. The index is at 633 nm, from ε∞ in a finite field, with that spectrum's dispersion.", "check_against_measurements": {"summary": "Against measurements on dense films and bulk glasses of oxides and oxynitrides, this method's mean error, and its root-mean-square error in a change, were: density 1% low and 5% (45 cases); Young's modulus 18% low and 21% (29 cases); index 1% high and 3% (34 cases); dielectric constant κ 3% low and 37% (76 cases); Tauc gap 13% low and 23% (31 cases, and 1 with no value). Over amorphous materials of all sorts, they were 1% high and 2% for 50 bond lengths, and 1% high and 13% for 53 coordination numbers. No formation energy or thermal conductivity was compared.", "properties": {"density": {"bar": "met", "least_change_taken_as_resolved": "12%"}, "Young's modulus": {"bar": "missed, with an error in a change of 21% (23% among films), against a bar of 11% and 64% for predicting no change", "least_change_taken_as_resolved": "26%"}, "refractive index": {"bar": "missed, with an error in a change of 4.1% among films, against a bar of 3.5% and 19% for predicting no change", "least_change_taken_as_resolved": "7%"}, "dielectric constant κ": {"bar": "missed, with an error in a change of 37% (45% among films), against a bar of 15% and 90% for predicting no change", "least_change_taken_as_resolved": "57%"}, "Tauc gap": {"bar": "missed, with an error in a change of 23%, against a bar of 9% and 39% for predicting no change", "least_change_taken_as_resolved": "26%"}, "mean bond length": {"bar": "missed, with an error in a change of 2.7% among films, against a bar of 2% and 22% for predicting no change", "least_change_taken_as_resolved": "4%"}, "mean coordination number": {"bar": "missed, with an error in a change of 13% (15% among films), against a bar of 10% and 69% for predicting no change", "least_change_taken_as_resolved": "17%"}}}, "density_g_per_cm3": {"mean": 2.382, "standard_error": 0.05, "cells": 6}, "youngs_modulus_gpa": {"mean": 37.643, "standard_error": 1.878, "cells": 6}, "refractive_index": {"mean": 1.506, "standard_error": 0.012, "cells": 4}, "static_dielectric_constant": {"mean": 4.564, "standard_error": 0.124, "cells": 4}, "tauc_gap_ev": {"mean": 6.082, "standard_error": 0.195, "cells": 4}, "mean_coordination": {"mean": 3.388, "standard_error": 0.021, "cells": 6}, "mean_bond_length_angstrom": {"mean": 1.544, "standard_error": 0.002, "cells": 6}, "formation_energy_ev_per_atom": {"mean": -2.484, "standard_error": 0.008, "cells": 6}, "reuss_lower_bound_on_youngs_modulus_gpa": 24.225, "neighbours": {"B": {"O": {"number": 3.049, "median_distance_angstrom": 1.37}}, "O": {"B": {"number": 1.237, "median_distance_angstrom": 1.37}, "Si": {"number": 0.575, "median_distance_angstrom": 1.622}, "Zn": {"number": 0.403, "median_distance_angstrom": 1.968}}, "Si": {"O": {"number": 4.0, "median_distance_angstrom": 1.622}}, "Zn": {"O": {"number": 3.865, "median_distance_angstrom": 1.968}}}, "spectrum": {"note": "Near and below the gap it includes the defect states that so fast a quench leaves.", "photon_energy_ev": [5.1, 5.6, 6.1, 6.6, 7.1, 7.6, 8.1, 8.6, 9.1], "epsilon_2": [0.0, 0.0, 0.024, 0.093, 0.155, 0.254, 0.394, 0.574, 0.909]}, "notes_on_the_results": {"remarks": ["HSE06's highest filled and lowest empty levels at Γ, which may be a defect's, lie 6.15, 5.90, 6.02, 5.77 eV apart in the cells. It puts the six levels on each side of the gap 1.27 eV further apart, on average, than r²SCAN does.", "Tauc's line is fitted to the cells' mean r²SCAN spectrum of independent electrons, raised by that much, where α is 30,000 to 200,000 cm⁻¹. α first reaches 10,000 cm⁻¹ at 6.35 eV and 100,000 cm⁻¹ at 8.20 eV.", "The cells' own indices are 1.514, 1.509, 1.472, 1.530, and those cells' mean density is 2.346 g/cm³."]}, "run_times": ["melt and quench on the learned potential PET-MAD-S 1.6 (with VASP's single points, to correct its pressure), 6 runs (96 to 99 atoms): 7,141 to 9,021 s each on 4 vCPUs (AMD EPYC).", "r²SCAN+rVV10 relaxation in VASP, 6 runs (96 to 99 atoms): 700 to 3,146 s each on 16 vCPUs (AMD EPYC, Intel Xeon).", "r²SCAN response to a field in VASP, 4 runs (96 to 99 atoms): 812 to 2,421 s each on 16 vCPUs (AMD EPYC, Intel Xeon).", "r²SCAN+rVV10 force constants in VASP, 4 runs (96 to 99 atoms): 935 to 1,697 s each on 16 vCPUs (AMD EPYC).", "r²SCAN+rVV10 elastic constants in VASP, 6 runs (96 to 99 atoms): 1,336 to 2,747 s each on 16 vCPUs (AMD EPYC, Intel Xeon).", "HSE06 levels in VASP, 4 runs (96 to 99 atoms): 161 to 265 s each on 16 vCPUs (AMD EPYC).", "r²SCAN optical spectrum in VASP, 4 runs (96 to 99 atoms): 390 to 1,225 s each on 16 vCPUs (AMD EPYC, Intel Xeon).", "r²SCAN response to a field in VASP (again, by damped steps, as the Born charges had missed their sum rule), 2 runs (96 to 99 atoms): 724 to 2,325 s each on 16 vCPUs (AMD EPYC, Intel Xeon)."]}